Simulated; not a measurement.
{"formula": "C13H9CoNO5", "space_group": "C2/c", "property": "orbital make-up of the electronic states", "method": {"name": "r²SCAN+rVV10, with Löwdin's projections of the states", "program": "our DFT code", "known_error": "In our tests on 61 crystals, our DFT code and VASP agreed within 0.05 eV on a centre and 1 point on a share nine times in ten, but another choice of orbitals often changes a share by 10 to 60% of itself, and typically moves a centre by 0.1 eV, or by 0.3 for an early metal's d and 0.7 for a metal's p."}, "notes": ["Our DFT code projects the states on free atoms' orbitals, made orthogonal by Löwdin's method, and our own script averages over energy, so counts and shares are approximate.", "A shell's centre is the mean energy of the middle 80% of its filled states, over all its element's atoms, and its marks are the means around their 10% and 90% points. Its count includes its share of the bonds, so a formally empty shell has one too.", "Energies are from the valence-band top, and states are counted down to −12 eV. A shell may have gaps between its marks, so its centre is a mean and needn't be a level. Weight in a distant band can pull a mark far out, and the centre too.", "The shares of the highest filled and the lowest empty state are means over any states that are degenerate with them. Those within 0.3 eV can differ, since a flatter band nearby can outweigh that state.", "The rest of the states lies in shells that aren't named, such as most elements' outer s, or in no orbital, as between the atoms. Most metals' empty p shells aren't projected on, so their neighbours' counts and shares take in part of that weight.", "The remaining notes are on the crystal's structure and ground state.", "Without a U, the gap in r²SCAN+rVV10 of a compound with moments on an open d shell can be several times too narrow.", "r²SCAN+rVV10 can choose the wrong magnetic order, or give one to a crystal that really has none."], "caution": "Some of these results are doubtful; see the notes after them.", "values": {"filled_shells": {"N 2p": {"electrons_per_atom": 2.2, "centre_eV": -8.19, "lower_mark_eV": -10.2, "upper_mark_eV": -3.6}, "H 1s": {"electrons_per_atom": 0.6, "centre_eV": -7.54, "lower_mark_eV": -10.6, "upper_mark_eV": -5.1}, "Co 3d": {"electrons_per_atom": 7.2, "centre_eV": -2.16, "lower_mark_eV": -5.4, "upper_mark_eV": -0.4}, "C 2p": {"electrons_per_atom": 2.5, "centre_eV": -6.41, "lower_mark_eV": -10.0, "upper_mark_eV": -3.0}, "O 2p": {"electrons_per_atom": 4.7, "centre_eV": -4.96, "lower_mark_eV": -9.1, "upper_mark_eV": -2.3}}, "shares_within_0.3_eV_of_the_valence_band_top_percent": {"Co 3d": 85, "O 2p": 12, "C 2p": 2, "the rest": 1}, "shares_within_0.3_eV_of_the_conduction_band_bottom_percent": {"C 2p": 53, "Co 3d": 24, "N 2p": 13, "O 2p": 6, "the rest": 4}, "shares_of_the_highest_filled_state_percent": {"Co 3d": 85, "O 2p": 13, "C 2p": 1, "the rest": 1}, "shares_of_the_lowest_empty_state_percent": {"Co 3d": 65, "C 2p": 24, "O 2p": 8, "the rest": 3}, "other_spins_edge_below_the_valence_band_top_eV": 0.6, "other_spins_edge_above_the_conduction_band_bottom_eV": 0.27, "top_and_bottom_have_opposite_spins": false}, "structure": {"cell": {"a": 19.941, "b": 9.177, "c": 6.992, "beta": 106.45}, "sites": [["N", "4e", 0, 0.2593, 0.25], ["H", "4e", 0, 0.6755, 0.25], ["H", "8f", 0.1125, 0.464, 0.8439], ["H", "8f", 0.1068, 0.2604, 0.3365], ["H", "8f", 0.1851, 0.1355, 0.2142], ["H", "8f", 0.1929, 0.2741, 0.638], ["Co", "4a", 0, 0, 0], ["C", "4e", 0, 0.5576, 0.25], ["C", "8f", 0.0617, 0.3304, 0.3003], ["C", "8f", 0.0625, 0.4805, 0.302], ["C", "8f", 0.1073, 0.1513, 0.8332], ["C", "8f", 0.1814, 0.2014, 0.918], ["C", "8f", 0.2137, 0.1875, 0.1224], ["C", "8f", 0.2183, 0.2637, 0.7963], ["O", "4e", 0, 0.1143, 0.25], ["O", "8f", 0.071, 0.143, 0.954], ["O", "8f", 0.0865, 0.1249, 0.6488]], "relaxed_in": "r²SCAN+rVV10", "starting_structure": "a measured one from the Crystallography Open Database"}, "ground_state": {"method": "r²SCAN+rVV10", "program": "our DFT code", "energy_above_hull_meV_per_atom": 252, "magnetic_order": "ferromagnetic", "kind_of_order_is_decided_in_this_method": false}, "notes_on_the_results": {"notes": ["What a shell has below the lowest energy that is counted, as in the 2s bands of N, O and F, is left out, so its count can be short. That limit may run through a band here, so the marks and centres of N 2p, H 1s and C 2p may depend on it.", "The remaining notes are on the crystal's structure and ground state.", "The crystal's relaxation moved far from the starting structure.", "The magnetic order is undecided, since the lowest states are too close to rank with confidence."]}, "run_times": {"this_property": ["Our DFT code, r²SCAN+rVV10 single point with density of states (58 atoms, 36 k-points, 441-point k-mesh for the density of states, spin-polarised): 4.1 min on 16 vCPUs (AMD EPYC)."]}}